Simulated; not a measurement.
{"formula": "FeRh5Zn4", "space_group": "P4/mmm", "property": "optical response and colour of a metal", "method": {"name": "r²SCAN", "program": "dft", "known_error": "In our tests on 21 metals, its reflectance near 633 nm missed the measured one by 4 percentage points in the median, but by 19 to 28 in copper, TiN and AuAl₂, and in an earlier test by 38 in VN."}, "notes": ["The spectrum is that of independent particles, without local fields or spin–orbit coupling. The free electrons' damping isn't calculated, but taken as 0.1 eV. The transitions between bands are smeared by 0.1 eV, and their lifetimes, which would smooth peaks and dips, are left out.", "A reflectance is a flat surface's at normal incidence, and the colour is that of its mirror reflection in daylight. They and ε are means over polarisations. The film is free-standing and has that mean ε, and the sunlight is AM1.5G. The sphere is far smaller than the wavelength, and a value for a range is a mean over photon energy.", "These are the figures of the magnetic order that is given, and can change much with that order. The plasma energy and colour can be far off if the moments are false.", "The lowest plasmon is taken as the first energy at which ε₁ rises through zero with an ε₂ under 2, or under 5 if that zero is sharp. The strongest peak of energy loss can lie far higher. Over 8 eV ε₁ often grazes zero, so the plasmon can be many eV wide, and another zero could have counted. Its energy hasn't been tested against measurement.", "The remaining notes are on the crystal's structure and ground state.", "r²SCAN puts the magnetic metals Cr, Fe and Co too low in energy beside many of their compounds, so one that has been made can seem unstable, most of all where that element is among its competing phases.", "r²SCAN can give a metal moments that are too large, or that the real one lacks, and can choose the wrong order."], "structure": {"cell": {"a": 2.994, "c": 14.848}, "sites": [["Fe", "1a", 0, 0, 0], ["Rh", "1d", 0.5, 0.5, 0.5], ["Rh", "2h", 0.5, 0.5, 0.0979], ["Rh", "2h", 0.5, 0.5, 0.2992], ["Zn", "2g", 0, 0, 0.2007], ["Zn", "2g", 0, 0, 0.4]], "relaxed_in": "r²SCAN", "starting_structure": "a calculated one from the Alexandria database"}, "values": {"unscreened_plasma_energy_of_free_electrons_eV": 5.84, "least_unscreened_plasma_energy_over_polarisations_eV": 4.39, "polarisation_of_plasmon_and_onset": "across c", "lowest_plasmon_eV": 19.17, "interband_onset_eV": null, "reflectance_percent": {"450 nm": 55, "550 nm": 52, "633 nm": 53, "650 nm": 53}, "permittivity_at_633_nm": {"ε1": -0.09, "ε2": 19}, "interband_ε2": {"0.5 eV": 55, "0.75 eV": 33, "1 eV": 23, "1.25 eV": 16, "1.5 eV": 16, "2 eV": 18, "3 eV": 14, "5 eV": 5.0}, "plasmonic_quality_−ε1/ε2_at_633_nm": 0.0, "colour_CIELAB": {"L*": 78, "a*": 0, "b*": -2, "C*": 2}, "sunlight_absorbed_by_an_opaque_piece_percent": 38, "daylight_through_a_10_nm_film_percent": 24, "width_of_hyperbolic_range_eV": 0.0, "absorption_of_a_small_sphere_in_water_um2_per_um3": {"400 to 700 nm": 15, "700 to 1350 nm": 6.7}, "mean_interband_ε2_from_800_to_2500_nm": 26}, "ground_state": {"method": "r²SCAN", "program": "dft", "energy_above_hull_meV_per_atom": 1, "magnetic_order": "ferromagnetic"}, "notes_on_the_results": {"notes": ["The free electrons' plasma energy is 5.84 eV (6.4 across c and 4.4 along c). The plasmon is given for light polarised across c, where the crystal conducts best. That polarisation's ε₁ first rises through zero at 1.75 eV, but with an ε₂ of 19 that is too damped to count as a plasmon. The lowest zero that is sharp, or has little loss, is the plasmon at 19.17 eV.", "Up to 8 eV, the mean ε₂ of the transitions between bands has local peaks of 19 at 2.4 eV and 6.5 at 5.6 eV. For light polarised across c, the ε₂ of the transitions between bands is already over 1 at 0.3 eV, the lowest energy that is looked at, so no onset is given. A clear window, in which it stays under 1 just above the plasmon, is looked for only where the plasmon lies under 5 eV.", "Between 0.5 and 5 eV, a small sphere of it in water absorbs with its most prominent peak at 4.84 eV, where its cross-section for each volume is 80 μm² per μm³ and ε is −1.6 + 5.4i for the polarisation that absorbs most. The sphere's plasmon needs ε₁ near −3.5 and a small ε₂.", "From 5.52 eV to 5.92 eV, ε₁ is negative for one polarisation and positive for another, and that is the widest of several such stretches. But to count as hyperbolic it has to be larger in size than ε₂ in both, and no such range is 0.05 eV wide. Within that stretch it comes nearest at 5.59 eV, where ε is 0.71 + 6.6i across c and −0.68 + 6.5i along c."]}, "run_times": {"this_property": ["r²SCAN single point with independent-particle optics (10 atoms, 1,152 k-points, 152 bands, k·p interpolation between the k-points, spin-polarised): 1.9 min on 16 vCPUs (AMD EPYC)."]}}